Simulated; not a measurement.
{"formula": "InN", "space_group": "P6_3mc", "property": "relaxed structure and ground state", "method": {"name": "rVV10", "program": "VASP 6.6.1", "in_general": "The crystal is relaxed with density functional theory in VASP, a plane-wave PAW code, using rVV10, a nonlocal van der Waals functional, with spin. DFT starts from a learned potential's guess (PET-MAD or PET-OMat) where that lies near the starting structure, and from the starting structure too where the guess goes far. A few collinear magnetic orders are tried wherever a moment survives, and the relaxation keeps the starting symmetry unless such an order lowers it. All this is at 0 K, for perfectly ordered crystals, without zero-point energy, spin–orbit coupling or a Hubbard U. VASP gives the energies, forces and stresses, and our own optimiser moves the atoms and the cell, with the stress corrected for the finite cutoff."}, "values": {"volume_Å3_per_atom": 16.33, "density_g_per_cm3": 6.55, "formation_energy_eV_per_atom": 0.044, "band_gap_eV": 0.0, "magnetic_order": "none"}, "structure": {"cell": {"a": 3.597, "c": 5.828}, "sites": [["In", "2b", "1/3", "2/3", 0], ["N", "2b", "1/3", "2/3", 0.3781]], "relaxed_in": "rVV10", "starting_structure": "a measured one from the Crystallography Open Database", "before_relaxation": {"space_group": "P6_3mc", "cell": {"a": 3.533, "c": 5.693}, "sites": [["In", "2b", "1/3", "2/3", 0], ["N", "2b", "1/3", "2/3", 0.375]]}}, "measured": ["Measured at an unlisted temperature: a = 3.533 Å and c = 5.693 Å (Juza and Hahn, Zeitschrift für anorganische und allgemeine Chemie, 1938; COD 1010169). Cells that old were often given in kX units, and so may be 0.2% too short. The relaxed volume is 6.1% larger. In the measured cell, the relaxed fractional coordinates put every atom within 0.01 Å of its measured place."], "notes_on_the_results": {"notes": ["Relaxed InN: space group P6_3mc, 4 atoms in the primitive cell, 16.33 Å³ per atom, 6.55 g/cm³", "Neighbours: In has 4 N (3 at 2.19 and 1 at 2.20 Å) [InN₄ tetrahedron]. N has 4 In (3 at 2.19 and 1 at 2.20 Å). The shortest In–In distance is 3.58 Å.", "Formation energy: 0.044 eV per atom, from fcc In (space group Fm-3m, not its usual form) and N₂ molecules.", "Magnetism: no moments survive from a start with parallel spins.", "Band gap (rVV10): none, or under 0.05 eV, as the valence and conduction bands touch or nearly do. They are at most 0.01 eV apart, and the search goes no further. The density of states at the Fermi level, averaged over about 0.1 eV, is under 0.02 per eV per atom."]}, "run_times": {"this_calculation": ["VASP, rVV10 single point (4 atoms, 100 k-points, spin-polarised, light settings): 17 s on 16 vCPUs (AMD EPYC).", "The learned potential PET-OMat, finite-difference Hessian to precondition DFT's relaxation, 2 runs (4 atoms): 8 to 9 s each on 4 vCPUs (AMD EPYC).", "VASP, rVV10 relaxation, 2 runs (4 atoms, 3 steps): 58 s (405 k-points) and 1.9 min (2,025 k-points) on 16 vCPUs (AMD EPYC).", "VASP, rVV10 single point with band energies (4 atoms, 847 k-points, bands at 620 k-points): 80 s on 16 vCPUs (Intel Xeon).", "Together these used 74 vCPU-minutes."]}}